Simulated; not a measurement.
{"formula": "Pt3Ag", "space_group": "Pm-3m", "property": "dilute substitutional solute", "of": {"solute": "Pd"}, "method": {"name": "r²SCAN supercell, relaxed in a fixed cell and corrected for its strain", "program": "dft", "known_error": "In pure non-magnetic metals, plain r²SCAN missed 22 measured heats of solution by 0.13 eV on average and up to 0.5, 32 changes of volume by 0.6 Å³ and up to 3.8, with transition metals' the worst, and 18 bindings with a vacancy by 0.07 eV and up to 0.2, and all three heats at saturation were 0.3 to 0.7 eV too high; no compound was checked."}, "notes": ["One atom of Pd took the place of one of Ag or Pt in a supercell of 48 atoms that repeats every 9.7 Å, and the atoms were relaxed in the fixed cell. Each of two unlike sites was calculated.", "The values leave out spin–orbit coupling.", "The remaining notes are on the crystal's structure and ground state.", "A real form can lie above another if it is made at high pressure or temperature. DFT can also misrank two forms, as r²SCAN puts rutile above anatase, and hcp Co above bcc."], "caution": "The crystal's structure or ground state is in some doubt; see the notes after the results.", "structure": {"cell": {"a": 3.968}, "sites": [["Pt", "3c", 0, 0.5, 0.5], ["Ag", "1a", 0, 0, 0]], "relaxed_in": "r²SCAN", "starting_structure": "a calculated one from the Materials Project"}, "values": {"replaces": "Ag", "heat_of_solution_from_its_element_eV": -0.41, "chemical_potential_of_the_replaced_atom_for_that_heat_from_its_element_eV": -0.16, "heat_of_solution_at_saturation_eV": -0.29, "change_of_volume_Å3_per_solute_atom": -1.9}, "ground_state": {"method": "r²SCAN", "program": "dft", "energy_above_hull_meV_per_atom": 44, "magnetic_order": "none"}, "notes_on_the_results": {"notes": ["Its heat of solution on Ag is −0.41 eV, counted from fcc Pd (space group Fm-3m, ferromagnetic in r²SCAN, unlike the real metal; the moments lower that metal by about 10 meV per Pd atom), so dissolving it gives off heat. By these energies the host lies above a mixture of other phases, and so can't grow in equilibrium. The conditions that those would set stand in for its growth, with a chemical potential, counted from the element at 0 K, of −0.16 eV for Ag. The heat would be −0.09 eV on Pt. At saturation the heat on Ag is −0.29 eV, with chemical potentials, counted from the elements at 0 K, of −0.12 eV for Pd and −0.16 eV for Ag, in equilibrium with elemental Pt, solid PtAg from the Materials Project and solid PdPt₃ from Alexandria. That heat depends on how stable solid PdPt₃ really is, for which only a predicted structure was used. With little or no cost even then, it may dissolve far beyond the dilute limit, or form a compound that isn't listed. The host lies 44 meV per atom above its competing phases of other formulas, and is taken as level with them for the chemical potentials, which is a convention: setting them by the host and some of those phases could move a heat by many times that much.", "With the Pd on Ag, relaxing moves the nearest atoms: 12 Pt by 0.02 Å inwards. The Pd stays on the site, and as nearest neighbours has 12 Pt at 2.79 Å. By the cell's stress and the host's bulk modulus, each atom of Pd would shrink the crystal by 1.9 Å³, or 12% of a mean atom's volume. The Pd has next to no moment.", "On Pt the Pd would change the volume by −0.3 Å³, and has 4 Ag at 2.78 Å and 8 Pt at 2.82 Å.", "No site between the atoms was calculated. Each cell was relaxed again after the Pd had been pushed 0.3 Å off its place, so that no symmetry could hold it. That gained no more than 0.02 eV. A lower form may still have been missed. Zero-point motion and the entropy of vibrations are left out.", "The remaining notes are on the crystal's structure and ground state.", "Another structure of this formula, one from Alexandria in space group R-3m, lies 16 meV per atom below the crystal."]}, "run_times": {"this_property": ["Choice of a supercell: 3 s on 16 vCPUs (AMD EPYC).", "r²SCAN single point (4 atoms, 2,304 k-points): 14 s on 4 vCPUs (AMD EPYC 9R45).", "r²SCAN single point, 2 runs (4 atoms, 2,304 k-points): 33 to 37 s each on 4 vCPUs (Intel Xeon).", "r²SCAN single point, 4 runs (48 atoms): from 63 s to 2.8 min (both of those: 192 k-points) on 16 vCPUs, summing to 7.2 min.", "r²SCAN relaxation in a fixed cell, 6 runs (48 atoms, 3×3×3 k-mesh): from 15 s (3 steps) to 5.0 min (5 steps) on 16 vCPUs, summing to 9.1 min.", "Together these used 4.5 vCPU-hours.", "Its runs, timed or not, include those on the perfect crystal, but not any shared ones behind its elements' energies and its competing phases."]}}